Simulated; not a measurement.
{"formula": "Mg6Se5S", "space_group": "C2/m", "property": "point defect", "of": {"defect": "Al on Mg's site", "site": ["Mg", "4i", 0.2573, 0, 0.7463]}, "method": {"name": "r²SCAN supercell at one k-point, searched from several starting structures in PBEsol, corrected for its size, and set against HSE06's band edges", "program": "VASP 6.6.1, with our DFT code for the band edges and the permittivity, and pydefect 0.10.1 for the correction", "known_error": "Twenty donors' levels were 0.15 eV from measured ones on average, but the seven deeper than 0.1 eV were 0.4 off and the worst 1.4; formation energies were 0.5 eV off for Schottky and Frenkel pairs, nearly all in halides, and a like calculation of neutral oxygen vacancies was 0.8 eV off."}, "notes": ["Charges from +1 to −1 were calculated, in a supercell of 48 atoms whose images lie 10.2 Å apart. There, at one mean-value k-point, away from Γ, VASP relaxed eleven defect structures with PBEsol, and then, with r²SCAN, the best at each charge that the defect held. A relaxation stops, often at its first step in the second functional, once it is predicted to gain under 4 meV more in the first or 8 meV in the second, and that gain is counted. One that runs out of steps may have up to 50 meV left. The size correction (after Kumagai and Oba) uses a static permittivity of 17.1 to 17.2 by axis. Of two sites it is on the one that is lowest at a charge of +1, by 0.04 eV in PBEsol. Its other charges were started only there, and on another site its levels may differ.", "Aligned by the mean electrostatic potential, HSE06's valence-band top lies 0.34 eV below r²SCAN's, and its conduction-band bottom 0.10 eV below r²SCAN's, whose gap is 2.54 eV with the supercell's settings. Unless it is said below, a deep level stays put while those edges move, so its depth changes by that edge's shift.", "The remaining notes are on the crystal's structure and ground state.", "The gap in r²SCAN is typically 20 to 30% too narrow, by our tests."], "structure": {"cell": {"a": 6.65, "b": 11.519, "c": 6.648, "beta": 109.47}, "sites": [["Mg", "4i", 0.2573, 0, 0.7463], ["Mg", "8j", 0.2447, 0.3375, 0.7469], ["Se", "2a", 0, 0, 0], ["Se", "4g", 0, 0.3331, 0], ["Se", "4h", 0, 0.1669, 0.5], ["S", "2d", 0, 0.5, 0.5]], "relaxed_in": "r²SCAN", "starting_structure": "a calculated one from the Alexandria database"}, "values": {"host_band_gap_eV": 2.78, "stable_charges": [1, 0, -1], "transition_levels": [{"charges": "+1/0", "above_valence_band_eV": 2.63, "below_conduction_band_eV": 0.15}, {"charges": "0/-1", "above_valence_band_eV": 2.72, "below_conduction_band_eV": 0.06}], "formation_energy_with_fermi_level_at_valence_band_top_eV": {"+1": -1.32, "0": 1.31, "-1": 4.04}, "formation_energy_with_fermi_level_in_mid_gap_eV": 0.07, "growth_for_these_energies": {"favours_the_defect": "most", "chemical_potentials_from_elements_at_0_K_eV": {"Al": 0.0, "Mg": -1.2}, "in_equilibrium_with": ["the phases into which the crystal would decompose, in its place", "elemental Al", "solid MgSe from the Materials Project", "solid MgAl₂Se₄ (structure by analogy)"]}, "unpaired_electrons": {"+1": 0, "0": 1, "-1": 0}}, "ground_state": {"method": "r²SCAN", "program": "our DFT code", "energy_above_hull_meV_per_atom": 16, "magnetic_order": "none"}, "notes_on_the_results": {"notes": ["At a charge of +1, it has 1 S at 2.50 Å and 5 Se at 2.58 to 2.65 Å, where Mg had 1 S at 2.65 Å and 5 Se at 2.71 to 2.77 Å. At a charge of 0, with one unpaired electron and 48% of the atoms' spin on one Al, it has 1 S at 2.60 Å and 5 Se at 2.67 to 2.77 Å, where Mg had 1 S at 2.65 Å and 5 Se at 2.71 to 2.77 Å. At a charge of −1, it has 1 S at 2.78 Å and 5 Se at 2.79 to 2.83 Å, where Mg had 1 S at 2.65 Å and 5 Se at 2.71 to 2.77 Å.", "These energies put the crystal 16 meV per atom above its competing phases of other formulas, which is within the functional's error, so it is taken as level with them, which narrows the chemical potentials' range or fixes them.", "With the Fermi level less than 1.32 eV above the valence-band top its energy is below zero, so it would form until it had pushed the Fermi level back.", "The level (0/−1) lies so near the conduction-band bottom that the charge −1 may not be stable. The charge 0 is stable by only 0.04 eV, which is within this method's error, so it may not be stable at all. Only the nearest neighbours are listed, so longer bonds may be left out. HSE06 often makes so wide a gap too narrow, by a few tenths of an eV or, in the widest, by over 2 eV, so levels may lie further from one edge or both than is given, and one just inside the true gap may be missed. The edges' error also passes into the formation energies of charged states, and of those with a shallow or localised carrier."]}, "run_times": {"this_property": ["Our DFT code, r²SCAN single point (12 atoms, 36 k-points): 6 s on 4 vCPUs (AMD EPYC).", "Our DFT code, HSE06 single point with band energies (12 atoms, 36 k-points, bands at 2 k-points): 66 s on 16 vCPUs (AMD EPYC).", "Our DFT code, r²SCAN single point with band energies (12 atoms, 100 k-points, bands at 4 k-points): 13 s on 4 vCPUs (AMD EPYC).", "Our DFT code, r²SCAN DFPT Γ-point phonons, permittivity and Born charges with their ground state (12 atoms, 4×4×4 k-mesh, further k-points of its own for the field's response): 51 s on 16 vCPUs (AMD EPYC).", "pydefect, finite-size charge corrections, 11 runs: 2 to 3 s each on 4 vCPUs, summing to 23 s.", "Its runs, timed or not, include those on the perfect crystal, and any on an element, but not those behind its hull of competing phases."]}}